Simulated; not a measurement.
{"title": "A matched pair for the selective deposition of Mo: MoO₂Br₂, with AcOH as the inhibitor, on TiN(100) and on Al₂O₃", "precursor": "MoO₂Br₂ [dibromodioxomolybdenum]", "inhibitor": "AcOH [acetic acid]", "co-reactant": "H₂ [hydrogen]", "series": ["Selective deposition: each precursor, after AcOH [acetic acid], on two surfaces. The first is bare TiN(100), and the second is amorphous Al₂O₃ with 7.2 OH per nm²", "Selective deposition: MoO₂Br₂ [dibromodioxomolybdenum], after each inhibitor, on two surfaces. The first is bare TiN(100), and the second is amorphous Al₂O₃ with 7.2 OH per nm²"], "method": "Plane-wave PAW DFT, on periodic slabs. Learned potentials quenched any glass and proposed the poses and paths, and r²SCAN+rVV10 refined the lowest, so it gives the structures, bond lengths and charges. The other functionals' energies are single points on those structures, with hybrids only where the slab has a gap. A lower pose or path may exist, and only a few sorts of first reaction were searched. On a layer those were up to three sorts at what is left of the surface, and one attack on the inhibitor.", "known_errors": "Such calculations failed our test of whether they predict a measured selectivity. A kinetic rule, which we fixed beforehand, turned their energies into a call of growth on one surface, on the other, or with no selectivity. It was right for 22 of 50 published cases (44%), where always saying “no selectivity” is right for 25. Of the 25 selective cases it got 6 and had 3 backwards, and it called 9 of the other 25 selective. Where all the functionals agreed it was right for 19 of 38. On 24 further cases it got 11, as does that same guess. This tests the slabs, the energies and that rule together, and says nothing of any one energy's accuracy. The simpler comparisons of rates that are given here weren't tested themselves, and neither they nor the methods' agreement should be read as a forecast of whether or where a film grows. Each surface is one small, ideal patch, which is taken to stay as it is. A rate is that of the most reactive site that was found, however scarce, so a face with few such sites can seem as reactive as one with many. Steps, grain boundaries, dirt, later reactions, the precursor's decomposition in the gas and the growth of nuclei are left out, so a ratio of first steps' rates isn't a film's selectivity. This method's transition states missed our check against measurements: r²SCAN+rVV10 put 18 of 19, mostly of small molecules on silicon and metals, lower against the gas than experiments do, and was off by 0.38 eV on average (76% of their mean size, or 3.7 decades in a rate at 250 °C), and rev-vdW-DF2 by 0.30 eV (59%). A second check judged r²SCAN+rVV10's mean errors by pass marks that we fixed beforehand. Its measurements are mostly of small molecules, and its desorptions mostly of weakly bound ones, near 200 K. The 55 free-energy barriers to desorption from metals were 22% off, mostly too high, which passes, but is no better than guessing one value for all (rev-vdW-DF2 was 30% off, mostly too low, and misses). Without Au and Ag r²SCAN+rVV10's error is 32%, which would miss. The 31 on bare oxides and graphite were 18% off, which passes (rev-vdW-DF2 was 29% off, and misses). The 20 prefactors of desorption were 1.5 decades off, mostly too high, which only just passes, but is no better than guessing one value for all. The 16 free-energy barriers to a first reaction on metals were 26% off, mostly too low, which misses (rev-vdW-DF2 was 26% off, mostly too low, and misses). The 14 free-energy barriers to a layer's decomposition on metals were 51% off, mostly too high, which misses, and is no better than guessing one value for all (rev-vdW-DF2 was 50% off, and misses). The worst was four times too high, in a perfect layer that left its fragments no free site, and 3 more layers gave no value. The 10 chances that a precursor reacts at a collision were 4.2 decades off, too high in 8, which misses, and is no better than guessing one value for all (rev-vdW-DF2 was 4.0 decades off, too high in 8, and misses). About half of those references are our estimates from the dose that saturates a face, whereas the calculation is for its best site. The 12 chances that H₂ or CH₄ reacts at a collision with a metal were 1.6 decades off, too high in 12, which passes (rev-vdW-DF2 was 1.0 decades off, too high in 10, and passes). The 43 full layers' densities were 27% off, which misses. On metals the outcome was right for 42 of 43 molecules that react on heating, and 18 of 27 that leave whole, which misses. Another 5 of its slowest cases hadn't ended. No rate was checked for a precursor of Mo, Ru or Hf, on a native oxide, or for any precursor on a layer. The Al₂O₃ slab isn't in its lowest form. The values here count from the slab as it was prepared, unless they say otherwise.", "definitions": "Energies are electronic ones, in eV, with no zero-point term. A binding energy, a top and a reaction energy count from the surface and the molecule apart, and are negative where they lie lower. A reaction's top is its highest saddle, or what stands in for one, and its products may lie higher still. Its barrier is that top above the whole molecule's bound state, as it's given. No barrier was searched between that state and the gas or a path's start, so the desorption barrier is taken as the binding's size. A reaction's values are those of the site where its path was followed, and its product may lie lower at another. A table of the fastest reaction's rates takes each method's own fastest at each temperature. But on a layer each reaction's way in from the gas was followed too, and gives the top where it's the harder step. A layer's loss counts from the intact layer, with any co-reactant apart. It's that of one of the better-held molecules, so a weaker one may go sooner, and the last ones later. A method that has no value for it is given r²SCAN+rVV10's in the fates. Those and the uptakes are a freshly dosed layer's, before any co-reactant. A star marks what is bound to the surface, and ·H a molecule or ligand that has taken up a hydrogen.", "rates": {"about": "Rates are by transition-state theory, from each named method's energies on r²SCAN+rVV10's structures, with a value for each temperature. The spread is the range of the methods' logarithms. rev-vdW-DF2 and optB88-vdW are close kin, so their agreement shows little. Gases are ideal, with their translation, rigid rotation, symmetry number and spin. Calculated vibrations are r²SCAN+rVV10's harmonic ones, of the whole molecule and of the surface's light atoms that it engages. A small imaginary one counts as real, and any under 50 cm⁻¹ is raised to that. Vibrations from the clean face are r²SCAN+rVV10's harmonic ones for the same sort of state without the inhibitor, so they leave out any entropy that crowding takes. Estimated vibrations come from a rule of ours, which turns a gas's rigid motions into soft vibrations and is fitted to calculated ones, so their prefactors are only typical ones. On 919 calculated states, most of them outside that fit, it misses the free energy's thermal part by 12% on average (about 13-fold in a rate at 280 °C), and by far more with bulky ligands, so it's shifted to match a like calculated state where there is one. Every site is taken to cover 0.2 nm², to match the calculated one, to ignore its neighbours and to trap each molecule that strikes it while it's empty. Desorption follows from that by detailed balance. “At once” marks a constant over kT/h, about 10¹³ s⁻¹, where this theory fails and no spread is given. A reaction's rate is how fast an unreacted site is converted for good, if that were its only reaction. A product can fall back until its by-product leaves, or until a further step uses it up, which is assumed to take a second. Only the time that a site spends unreacted is counted, so a rate can exceed that step's. A layer's group that leaves as a molecule counts as lost only once it's in the gas. An H atom that splits off an arriving molecule on a metal is assumed not to return. The rate includes the wait for a molecule, so it can't exceed the collisions, and methods that all reach that limit may still differ on the barrier. Tunnelling, other conformers and a weakly bound molecule's free gliding are left out, so the spread isn't the whole error. These are single steps on an ideal face, and not rates of growth.", "celsius": [250, 400, 550], "pressures_Pa": {"precursor": 10, "inhibitor": 100, "co-reactant": 100}}, "surfaces": {"TiN(100)": {"is": "bare TiN(100)", "work_function_eV": {"r²SCAN+rVV10": 2.79}}, "Al₂O₃": {"is": "amorphous Al₂O₃ with 7.2 OH per nm²", "note": "This is one patch of 1.1 nm² of one glass, whose sites differ from each other and from other patches'.", "slab's_band_edges_from_the_vacuum_eV": {"r²SCAN+rVV10": {"highest_filled": -6.72, "lowest_empty": -2.14}, "HSE06-D3(BJ)": {"highest_filled": -7.6, "lowest_empty": -1.92}}}}, "precursor_on_the_clean_surfaces": {"TiN(100)": {"whole_molecule": {"held_by": "2 bonds between its O and the face's Ti, 1 bond between its Mo and the face's N and 2 bonds between its Br and the face's Ti", "shortest_distances_Å": {"its O to the face's Ti": 1.9, "its Mo to the face's N": 2.03, "its Br to the face's Ti": 2.62}, "its_most_stretched_bond": "Mo–Br, by 12%", "bader_charge_of_the_bound_molecule_e": -1.55, "binding_energy_eV": {"r²SCAN+rVV10": -4.87, "rev-vdW-DF2": -4.15, "optB88-vdW": -4.35, "spread": "0.72 eV (15%)"}, "vibrations": "calculated", "desorption": {"log10_prefactor_per_second_at_400_C": 18.5, "log10_rate_constant_per_second": {"r²SCAN+rVV10": [-27.2, -17.0, -10.6], "rev-vdW-DF2": [-20.3, -11.6, -6.2], "optB88-vdW": [-22.2, -13.1, -7.4], "spread": [6.9, 4.4]}}}, "fastest_reaction_by_r²SCAN+rVV10_at_400_C": {"equation": "MoO₂Br₂ → MoO₂Br* + Br*", "doubts": ["Some of these results are doubtful; see the notes after them."], "sort": "scission of its Mo–Br bond", "lengths_at_its_top_Å": {"Mo–Br, parting": 4.06}, "bader_charge_of_the_gas's_atoms_at_its_end_e": -1.63, "vibrations": "calculated", "log10_prefactor_per_second_at_400_C": 12.6, "notes_on_the_results": {"doubts": ["By r²SCAN+rVV10 at 400 °C its product mostly falls back, so its rate rests on the assumed further step, and would be higher if that is quicker."]}}}, "Al₂O₃": {"doubts": ["Some of these results are doubtful; see the notes after them."], "whole_molecule": {"held_by": "1 bond between its Mo and the face's O and 2 hydrogen bonds between its Br and the face's H", "shortest_distances_Å": {"its Mo to the face's O": 2.11, "its Br to the face's H": 2.46}, "its_most_stretched_bond": "Mo–Br, by 6%", "bader_charge_of_the_bound_molecule_e": -0.18, "binding_energy_eV": {"r²SCAN+rVV10": -1.74, "rev-vdW-DF2": -1.42, "optB88-vdW": -1.64, "HSE06-D3(BJ)": -1.93}, "vibrations": "calculated", "desorption": {"log10_prefactor_per_second_at_400_C": 18.1, "log10_rate_constant_per_second": {"r²SCAN+rVV10": [3.0, 6.4, 8.5], "rev-vdW-DF2": [6.0, 8.8, 10.4], "optB88-vdW": [3.9, 7.1, 9.1], "HSE06-D3(BJ)": [1.1, 4.9, 7.3], "ωB97M-V": [2.4, 5.9, 8.1], "spread": [4.9, 3.9, 3.1]}}}, "fastest_reaction_by_r²SCAN+rVV10_at_400_C": {"equation": "O–H* + MoO₂Br₂ → O–MoO₂Br* + HBr", "sort": "exchange of its Br with the face's O–H", "lengths_at_its_top_Å": {"O–H, parting": 1.2, "H–Br, forming": 1.72, "Mo–O, forming": 1.9}, "reaction_energy_with_the_by_product_in_the_gas_eV": {"r²SCAN+rVV10": -0.97, "rev-vdW-DF2": -0.8, "optB88-vdW": -0.93, "HSE06-D3(BJ)": -1.08, "ωB97M-V": -1.01, "spread": "0.28 eV (29%)"}, "desorption_barrier_of_the_by_product_eV": {"r²SCAN+rVV10": 0.5, "rev-vdW-DF2": 0.45, "optB88-vdW": 0.53, "HSE06-D3(BJ)": 0.56, "ωB97M-V": 0.48, "spread": "0.11 eV (22%)"}, "vibrations": "calculated", "log10_prefactor_per_second_at_400_C": 13.4}, "other_reactions": [{"equation": "O–H* + MoO₂Br₂ → O–MoOBr₂(OH)*", "notes_on_the_results": {"doubts": ["At 400 °C its product mostly falls back."]}}, {"equation": "MoO₂Br₂ → MoO₂Br* + Br*", "doubts": ["Some of these results are doubtful; see the notes after them."], "notes_on_the_results": {"doubts": ["At 400 °C its product mostly falls back.", "Its reaction energy is that of a lower form of the product, to which no way was calculated."]}}], "notes_on_the_results": {"doubts": ["One of the face's protons moved to, or well towards, another atom under the bound molecule. The binding includes that, and no barrier to it was searched for.", "D3's coefficients for Mo switch near these structures, by a step of about 0.10 eV for each such atom, so HSE06-D3(BJ)'s values are less sure."]}}}, "inhibitor_on_the_clean_surfaces": {"TiN(100)": {"doubts": ["Some of these results are doubtful; see the notes after them."], "whole_molecule": {"held_by": "1 bond between its O and the face's Ti and 1 hydrogen bond between its H and the face's N", "shortest_distances_Å": {"its O to the face's Ti": 2.17, "its H to the face's N": 1.56}, "its_most_stretched_bond": "O–H, by 9%", "bader_charge_of_the_bound_molecule_e": -0.11, "binding_energy_eV": {"r²SCAN+rVV10": -1.21, "rev-vdW-DF2": -1.04, "optB88-vdW": -1.12, "spread": "0.17 eV (14%)"}, "vibrations": "calculated", "desorption": {"log10_prefactor_per_second_at_400_C": 16.9, "log10_rate_constant_per_second": {"r²SCAN+rVV10": [5.9, 8.4, 9.9], "rev-vdW-DF2": [9.6, 10.9], "optB88-vdW": [6.8, 9.1, 10.5]}}}, "fastest_reaction_by_r²SCAN+rVV10_at_400_C": {"equation": "AcOH → OAc* + H*, by O–H scission, with the H going to the face's N", "doubts": ["Some of these results are doubtful; see the notes after them."], "sort": "scission of its O–H bond at the face's N", "lengths_at_its_top_Å": {"O–H, parting": 1.17, "H–N, forming": 1.35}, "bader_charge_of_the_gas's_atoms_at_its_end_e": -0.4, "vibrations": "calculated", "notes_on_the_results": {"doubts": ["By r²SCAN+rVV10 at 400 °C its H could return within a second, so its rate holds only if that H is carried off."]}}, "notes_on_the_results": {"doubts": ["The program warned of the electronic state or energy of the bound molecule (density in vacuum)."]}}, "Al₂O₃": {"doubts": ["Some of these results are doubtful; see the notes after them."], "whole_molecule": {"held_by": "1 bond between its O and the face's Al and 1 hydrogen bond between its H and the face's O", "shortest_distances_Å": {"its O to the face's Al": 1.88, "its H to the face's O": 1.4}, "its_most_stretched_bond": "O–H, by 12%", "bader_charge_of_the_bound_molecule_e": -0.08, "binding_energy_eV": {"r²SCAN+rVV10": -1.5, "rev-vdW-DF2": -1.32, "optB88-vdW": -1.42, "HSE06-D3(BJ)": -1.42, "ωB97M-V": -1.42, "spread": "0.18 eV (12%)"}, "vibrations": "calculated", "desorption": {"log10_prefactor_per_second_at_400_C": 18.1, "log10_rate_constant_per_second": {"r²SCAN+rVV10": [4.5, 7.6, 9.5], "rev-vdW-DF2": [6.2, 8.9, 10.5], "optB88-vdW": [5.3, 8.2, 10.0], "HSE06-D3(BJ)": [5.3, 8.2, 10.0], "ωB97M-V": [5.3, 8.2, 10.0], "spread": [1.7, 1.3, 1.0]}}}, "fastest_reaction_by_r²SCAN+rVV10_at_400_C": {"equation": "OH* + AcOH → OAc* + H₂O", "sort": "condensation of its O–H with the face's O–H group", "lengths_at_its_top_Å": {"O–H, parting": 1.03, "H–O, forming": 1.53, "Al–O, forming": 2.64}, "reaction_energy_with_the_by_product_in_the_gas_eV": {"r²SCAN+rVV10": -0.63, "rev-vdW-DF2": -0.54, "optB88-vdW": -0.62, "HSE06-D3(BJ)": -0.71, "ωB97M-V": -0.67, "spread": "0.17 eV (27%)"}, "the_same_with_the_product_settled_to_a_lower_form_which_the_rates_do_not_use_eV": {"r²SCAN+rVV10": -0.81, "rev-vdW-DF2": -0.67, "optB88-vdW": -0.75, "HSE06-D3(BJ)": -0.77, "ωB97M-V": -0.9, "spread": "0.23 eV (28%)"}, "desorption_barrier_of_the_by_product_eV": {"r²SCAN+rVV10": 0.39, "rev-vdW-DF2": 0.35, "optB88-vdW": 0.35, "HSE06-D3(BJ)": 0.23, "ωB97M-V": 0.24, "spread": "0.16 eV (41%)"}, "vibrations": "calculated and estimated", "log10_prefactor_per_second_at_400_C": 13.4}, "other_reactions": [{"equation": "AcOH → OAc* + H*, by O–H scission", "doubts": ["Some of these results are doubtful; see the notes after them."], "notes_on_the_results": {"doubts": ["At 400 °C its product mostly falls back.", "Its top is a saddle that a separate search of ours found, and wasn't converged again here.", "Its reaction energy is that of a lower form of the product, to which no way was calculated."]}}], "notes_on_the_results": {"doubts": ["One of the face's protons moved to, or well towards, another atom under the bound molecule. The binding includes that, and no barrier to it was searched for."]}}}, "inhibitor_layers": {"TiN(100)": {"form": "a layer of C₂H₃O₂ from AcOH, held by O–Ti bonds (AcOH → C₂H₃O₂* + ½ H₂)", "molecules_in_the_cell": 10, "molecules_per_nm2": 5.6, "height_Å": 4.5, "bonds_to_the_face": {"O–Ti": {"for_each_molecule": 2.0, "mean_Å": 2.05}}, "share_of_the_face_hidden_from_above": 0.87, "widest_opening_from_above_Å": 1.7, "widest_opening_with_one_missing_Å": 4.1, "energy_of_adding_the_first_eV": {"r²SCAN+rVV10": -2.52, "rev-vdW-DF2": -2.22, "optB88-vdW": -2.38, "spread": "0.30 eV (12%)"}, "loss_by_heat": {"equation": "C₂H₃O₂* → C₂H₃O* + O*", "doubts": ["An acid's layer on a metal may also decompose by C–H scission, which wasn't searched, and so may go far sooner than this.", "Some of these results are doubtful; see the notes after them."], "vibrations": "calculated and estimated", "notes_on_the_results": {"doubts": ["By r²SCAN+rVV10 at 400 °C its product mostly falls back, so its rate of crossing is an upper limit on its decomposing by this path.", "In C₂H₃O₂* → C₂H₃O* + O* nothing was followed to the gas. Its products lie where the path ended, which may be far above their lowest places. So the molecule may decompose nearly as fast as it crosses that top."]}}, "loss_by_H₂": {"equation": "C₂H₃O₂* + H₂ → AcOH + H*", "doubts": ["Some of these results are doubtful; see the notes after them."], "note": "In r²SCAN+rVV10 its top is crossed far faster than this, and the rate is set by the escape of what leaves.", "reaction_energy_with_the_by_product_adsorbed_eV": {"r²SCAN+rVV10": 1.04, "rev-vdW-DF2": 1.06, "optB88-vdW": 1.09, "spread": "0.05 eV (5%)"}, "reaction_energy_with_the_by_product_in_the_gas_eV": {"r²SCAN+rVV10": 2.88, "rev-vdW-DF2": 2.73, "optB88-vdW": 2.93, "spread": "0.20 eV (7%)"}, "vibrations": "calculated", "log10_rate_per_molecule_per_second": {"r²SCAN+rVV10": [-19.5, -13.3, -9.4], "rev-vdW-DF2": [-18.1, -12.2, -8.5], "optB88-vdW": [-20.0, -13.7, -9.7], "spread": [1.9, 1.5, 1.2]}, "notes_on_the_results": {"doubts": ["Another proposed path, which might be lower, came to nothing in DFT.", "Its saddle is very loose, or another motion's."]}}}, "Al₂O₃": {"form": "a layer of C₂H₃O₂ from AcOH, held by O–Al bonds, in place of some of the face's OH (AcOH + OH* → C₂H₃O₂* + H₂O)", "height_Å": 2.7, "bonds_to_the_face": {"O–Al": {"for_each_molecule": 1.7, "mean_Å": 1.9}}, "hydrogen_bonds": {"the face's O–H to its O": {"for_each_molecule": 0.3, "mean_Å": 1.66}}, "share_of_the_face_hidden_from_above": 0.86, "widest_opening_from_above_Å": 1.9, "widest_opening_with_one_missing_Å": 3.0, "face's_protons_left_in_the_cell": {"O–H": 2}, "energy_of_adding_the_first_eV": {"r²SCAN+rVV10": -0.81, "rev-vdW-DF2": -0.65, "optB88-vdW": -0.74, "HSE06-D3(BJ)": -0.77, "ωB97M-V": -0.88, "spread": "0.23 eV (28%)"}, "loss_by_heat": {"equation": "C₂H₃O₂* + H* → AcOH", "doubts": ["Some of these results are doubtful; see the notes after them."], "reaction_energy_with_the_by_product_in_the_gas_eV": {"r²SCAN+rVV10": 1.82, "rev-vdW-DF2": 1.57, "optB88-vdW": 1.78, "HSE06-D3(BJ)": 1.63, "ωB97M-V": 1.86, "spread": "0.29 eV (16%)"}, "vibrations": "calculated and estimated", "notes_on_the_results": {"doubts": ["Its top has no imaginary vibration among the atoms that were moved, so it's very flat, or needs more of the face to move.", "Bonds other than its own changed too, and the energies include that.", "The step C₂H₃O₂* + H* → AcOH uses up a cell's 2 remaining acidic H, so by itself it can take at most 2 of its 6 molecules, and only thins the layer.", "The layer is crowded, in that its weakest molecule gains 1.1 eV less than a lone one in r²SCAN+rVV10. Any one molecule's loss can relieve that, so a fast loss may only thin the layer."]}}, "loss_by_H₂": {"equation": "C₂H₃O₂* + H₂ → AcOH + H*", "doubts": ["Some of these results are doubtful; see the notes after them."], "reaction_energy_with_the_by_product_in_the_gas_eV": {"r²SCAN+rVV10": 1.91, "rev-vdW-DF2": 1.73, "optB88-vdW": 1.91, "HSE06-D3(BJ)": 1.75, "ωB97M-V": 1.89, "spread": "0.18 eV (9%)"}, "vibrations": "calculated", "log10_rate_per_molecule_per_second": {"r²SCAN+rVV10": [-10.7, -6.9, -4.8], "rev-vdW-DF2": [-9.7, -6.7, -4.8], "optB88-vdW": [-10.7, -7.1], "HSE06-D3(BJ)": [-9.6, -6.7, -4.8], "ωB97M-V": [-11.1, -7.9, -5.9]}, "notes_on_the_results": {"doubts": ["The layer is crowded, in that its weakest molecule gains 1.1 eV less than a lone one in r²SCAN+rVV10. Any one molecule's loss can relieve that, so a fast loss may only thin the layer."]}}, "notes_on_the_results": {"doubts": ["At 200 °C, with the inhibitor at 100 Pa and what it gives off at 0.1 Pa, this layer's free energy is up to 0.5 eV a cell above that of a layer of 4 molecules, by r²SCAN+rVV10 and a lone molecule's thermal terms. So it would fill only with more of the inhibitor, or less of that gas."]}}}, "precursor_on_a_full_layer": {"Al₂O₃": {"note": "These take the layer as given, though r²SCAN+rVV10 doesn't show it to stay at 400 or 550 °C.", "not_searched": ["The clean face's reaction O–H* + MoO₂Br₂ → O–MoOBr₂(OH)* wasn't searched here.", "The products of scission of its Mo–Br bond didn't keep their bonds as DFT relaxed them."], "whole_molecule": {"held_by": "bonding of its Mo to an inhibitor's O", "shortest_distances_Å": {"its Mo to an inhibitor's O": 2.18}, "height_of_its_Mo_above_the_undisturbed_layer's_highest_heavy_atom_Å": 1.4, "bader_charge_of_the_bound_molecule_e": -0.08, "binding_energy_eV": {"r²SCAN+rVV10": -0.94, "rev-vdW-DF2": -0.7, "optB88-vdW": -0.9, "HSE06-D3(BJ)": -1.0, "ωB97M-V": -1.04, "spread": "0.34 eV (36%)"}, "vibrations": "estimated", "desorption": {"log10_prefactor_per_second_at_400_C": 17.6, "log10_rate_constant_per_second": {"r²SCAN+rVV10": [8.5, 10.5, 11.8], "rev-vdW-DF2": [10.8, 12.3, "at once"], "optB88-vdW": [8.9, 10.9, 12.1], "HSE06-D3(BJ)": [7.9, 10.1, 11.4], "ωB97M-V": [9.8, 11.2]}}}, "fastest_reaction_by_r²SCAN+rVV10_at_400_C": {"equation": "O–H* + MoO₂Br₂ → O–MoO₂Br* + HBr", "doubts": ["Some of these results are doubtful; see the notes after them."], "sort": "exchange of its Br with the face's O–H", "lengths_at_its_top_Å": {"O–H, parting": 1.36, "H–Br, forming": 1.59, "Mo–O, forming": 1.96}, "reaction_energy_with_the_by_product_in_the_gas_eV": {"r²SCAN+rVV10": 0.98, "rev-vdW-DF2": 1.18, "optB88-vdW": 0.98, "HSE06-D3(BJ)": 0.99, "ωB97M-V": 0.95, "spread": "0.23 eV (23%)"}, "vibrations": "calculated and from the clean face and estimated", "log10_prefactor_per_second_at_400_C": 13.2, "notes_on_the_results": {"doubts": ["In DFT its products didn't keep the equation's bonds while they lay together on the surface, so only their energy apart is given.", "The search met a form of the layer that lies 0.28 eV below the one that it was given, and its energies count from that.", "Other bonds changed too, or an inhibitor was pushed up, and the energies include that."]}}, "notes_on_the_results": {"doubts": ["The search met a form of the layer that lies 0.28 eV below the one that it was given, and its energies count from that."]}}}, "run_times": {"about": "Measured hours of all the calculations that this pair draws on, most of which other records share. A card is a GPU.", "programs": ["dft", "dft", "PET-MAD-S 1.6.0", "dft-python", "simple-dftd3 1.7"], "r²SCAN+rVV10": {"core_hours": 1597.98}, "rev-vdW-DF2": {"core_hours": 125.7}, "optB88-vdW": {"core_hours": 231.44}, "HSE06-D3(BJ)": {"core_hours": 41.97, "card_hours": 0.13}, "ωB97M-V": {"core_hours": 91.86, "card_hours": 0.22}, "searches, and other runs": {"core_hours": 1025.44, "card_hours": 0.36}}}